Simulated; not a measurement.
{"formula": "V2Fe4GeSi", "space_group": "P4/mmm", "property": "magnetocrystalline anisotropy and orbital moments", "method": {"name": "r²SCAN with spin–orbit coupling, in the projected form, by second variation, summed by tetrahedra, without the spins' canting", "program": "dft", "known_error": "On 20 ferromagnetic metals in our tests, given their measured structures and orders, it had the measured easy direction for 16 and the anisotropy constant within a factor of two for 10, but another order can reverse its sign. r²SCAN has no unique form for spins that can tilt. On 60 random magnets with small cells, in the DFT code but with smearing, older PAW data and coarser k-meshes, the spin–orbit part in its multicollinear form, which we trust less, differed from the projected form's by a median of 21%, and had the other sign for 6."}, "notes": ["The anisotropy is for 0 K, and includes the dipolar energy. We haven't tested the orbital moments against measurements.", "The remaining notes are on the crystal's structure and ground state.", "r²SCAN puts the magnetic metals Cr, Fe and Co too low in energy beside many of their compounds, so one that has been made can seem unstable, most of all where that element is among its competing phases.", "r²SCAN can give a metal moments that are too large, or that the real one lacks, and can choose the wrong order."], "caution": "The crystal's structure or ground state is in some doubt; see the notes after the results.", "values": {"anisotropy_constant_MJ_per_m3": 0.012, "anisotropy_energy_meV_per_magnetic_atom": 0.0017, "hard_axis": "[110]", "direction_is_clear_of_the_k_point_error": false, "orbital_moments_μB": {"spins along c": {"Fe": 0.028}, "spins along [1 −1 0]": {"Fe": 0.028}}}, "structure": {"cell": {"a": 3.997, "c": 5.763}, "sites": [["V", "1a", 0, 0, 0], ["V", "1d", 0.5, 0.5, 0.5], ["Fe", "4i", 0, 0.5, 0.2452], ["Ge", "1b", 0, 0, 0.5], ["Si", "1c", 0.5, 0.5, 0]], "relaxed_in": "r²SCAN", "starting_structure": "a calculated one from the Open Quantum Materials Database"}, "ground_state": {"method": "r²SCAN", "program": "dft", "energy_above_hull_meV_per_atom": 36, "magnetic_order": "antiferromagnetic"}, "notes_on_the_results": {"notes": ["In the calculated order, spins are opposed in 2/5 of the Fe–Fe pairs at 2.83 Å and in none at 2.94 Å. The real crystal's pattern can be another.", "Spin–orbit coupling is added to the collinear state by second variation. In r²SCAN the spin moments within atomic spheres are Fe ±1.64 μB.", "The easiest direction comes out as c. Spins along [1 −1 0] cost 0.0017 meV per magnetic atom more, and along [110], the hardest, 0.1236. The barrier between the first two is K = 0.012 MJ/m³, to within about 0.028 from the k-points and how they are summed. K is too near its error, so which direction is easier isn't settled. The order has less symmetry than the crystal, and these directions are for one of its domains.", "In meV per magnetic atom, the energy along [1 −1 0] less that along c is made of +0.0015 from spin–orbit coupling in second variation with smearing, +0.0002 from removing the smearing and +0.0000 from the dipolar fields between the atoms (without a sample's shape). Half the change in each element's spin–orbit energy is V +0.0000, Fe +0.0010, Ge +0.0004, Si +0.0000. That splits what two elements cause together equally between them, and would add up to the first part if second order were exact.", "Orbital moments are means over a site's atoms, projected on orthogonalised (Löwdin) atomic orbitals, in second variation, and positive where parallel to the atom's spin.", "The dipolar part is summed over the spin density of the run without spin–orbit coupling. It leaves out each atom's field on itself, taking an atom to be all the points that lie nearest to it.", "In its projected form, r²SCAN sees the spin density only along the direction that is being tested, so a tilt of the spins away from that direction has no exchange field. Symmetry lets the spins cant when they lie along some of these directions. The projected form leaves out the energy of that canting, which can exceed the whole anisotropy, and reverse its sign.", "The finest k-mesh has 2,000 points. The directions' energies are summed on it by tetrahedra, which have no smearing but converge more slowly with the k-mesh. The density, the spin and orbital moments and the elements' shares have a Gaussian smearing of 0.1 eV. The PAW data and the cutoff, of 561 eV, are the defaults of the DFT code.", "The remaining notes are on the crystal's structure and ground state.", "In its magnetic order, a distortion strains the crystal by up to 1.9%, which is averaged out in the structure that is given."]}, "run_times": {"this_property": ["r²SCAN single point (16 atoms, 250 k-points, spin-polarised): 50 s on 8 vCPUs (Intel Xeon).", "NumPy and SciPy, dipolar sum over the spin density: 9 s on 8 vCPUs (Intel Xeon).", "r²SCAN single point with force-theorem magnetic anisotropy, continued from the converged state (16 atoms, 250 k-points, 2,000-point k-mesh for the non-self-consistent bands, spin-polarised): 8.3 min on 8 vCPUs (Intel Xeon).", "Together these used 74 vCPU-minutes."]}}